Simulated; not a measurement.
{"formula": "SbAsS3", "space_group": "Pnma", "property": "surface energy and band edges", "of": {"face": "(0 0 1)", "termination": "S, with AsS at 0.79 Å beneath it as cut"}, "method": {"name": "r²SCAN+rVV10 on a slab, with HSE06 for the band edges that are marked so", "program": "dft", "known_error": "In our tests on ten faces, ionisation energies were on average 0.4 eV off in HSE06 and 0.8 in r²SCAN, and up to 1.1 and 1.7 too low (MgO), and seven faces' affinities 0.3 and 0.4 eV off on average, and up to 0.9 and 1.2; the surface energy is untested."}, "notes": ["Layers, chains or molecules can stay where the learned potential left them, with forces under the limit, so the outer atoms' moves are unsure.", "The cut breaks no bond between nearest neighbours.", "The slab is bare and stoichiometric. A learned potential (PET-OMat) chose its cut and starting positions, from which r²SCAN+rVV10 relaxed it, with its middle held. A reconstruction may have been missed.", "The values leave out spin–orbit coupling.", "The remaining notes are on the crystal's structure and ground state.", "The gap in r²SCAN+rVV10 is typically 20 to 30% too narrow, by our tests."], "structure": {"cell": {"a": 11.289, "b": 3.71, "c": 11.301}, "sites": [["Sb", "4c", 0.175, 0.25, 0.025], ["As", "4c", 0.0451, 0.25, 0.6256], ["S", "4c", 0.1185, 0.25, 0.4399], ["S", "4c", 0.3207, 0.25, 0.196], ["S", "4c", 0.4353, 0.25, 0.6268]], "relaxed_in": "r²SCAN+rVV10", "starting_structure": "a calculated one from the Alexandria database", "slab": {"atoms": 40, "thickness_A": 22.6, "surface_cell": {"a": 3.71, "b": 11.29, "gamma": 90.0}}}, "values": {"surface_energy_J_per_m2": 0.19, "ionisation_energy_eV": 5.59, "electron_affinity_eV": 4.1, "ionisation_energy_hse06_eV": 5.8, "electron_affinity_hse06_eV": 3.9, "gap_at_face_eV": 1.49, "tensile_surface_stress_averaged_over_directions_N_per_m": 0.1, "outer_atoms_move_out_from_slab_middle_A": {"S": 0.0}}, "ground_state": {"method": "r²SCAN+rVV10", "program": "dft", "energy_above_hull_meV_per_atom": 36, "magnetic_order": "none"}, "run_times": {"this_property": ["The learned potential PET-OMat, first guess at the structure, which DFT may not use (20 atoms): 8 s on 4 vCPUs (Intel Xeon).", "The learned potential PET-OMat, screening and relaxations of candidate slabs, 4 runs: from 1.9 min (at most 128 atoms, 1 face) to 7.2 min (at most 128 atoms, 12 faces) on 16 vCPUs, summing to 15 min.", "r²SCAN+rVV10 relaxation in a fixed cell, 2 runs (10 k-points, cell with vacuum): 94 s (40 atoms, 9 steps) and 98 s (20 atoms, 8 steps) on 4 vCPUs.", "r²SCAN+rVV10 single point, 5 runs: from 12 s (20 atoms, 30 k-points) to 92 s (40 atoms, 12 k-points, cell with vacuum) on 4 vCPUs (Intel Xeon), summing to 3.2 min.", "r²SCAN+rVV10 relaxation in a fixed cell, 6 runs (cell with vacuum): from 25 s (40 atoms, 10 k-points, 7 steps) to 1.9 min (80 atoms, 5 k-points, 7 steps) on 16 vCPUs (AMD EPYC), summing to 5.9 min.", "r²SCAN+rVV10 single point, 10 runs (cell with vacuum): from 11 s (40 atoms, 4 k-points) to 51 s (80 atoms, 6 k-points) on 16 vCPUs (AMD EPYC), summing to 5.0 min.", "r²SCAN+rVV10 single point (20 atoms, 8 k-points, cell with vacuum): 19 s on 4 vCPUs (AMD EPYC).", "r²SCAN+rVV10 single point with band energies, 4 runs (cell with vacuum): from 34 s (40 atoms, 12 k-points, bands at 21 k-points) to 2.2 min (80 atoms, 6 k-points, bands at 15 k-points) on 16 vCPUs (AMD EPYC), summing to 5.0 min.", "r²SCAN+rVV10 single point with band energies, 2 runs (20 atoms, bands at 1 k-point): 19 s (24 k-points) and 20 s (32 k-points) on 4 vCPUs (AMD EPYC).", "HSE06 single point with band energies (20 atoms, 32 k-points, bands at 4 k-points): 33 s on 32 vCPUs (AMD EPYC).", "HSE06 single point, 4 runs (cell with vacuum): from 46 s (20 atoms, 8 k-points) to 3.5 min (60 atoms, 4 k-points) on 16 vCPUs (AMD EPYC), summing to 8.3 min.", "Together these used 11 vCPU-hours.", "These runs were for 4 cuts of its faces together."]}}